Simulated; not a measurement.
{"film": "amorphous In₂O₃", "gas": "H₂O", "method": "Plane-wave PAW DFT in VASP 6.6.1, at Γ, in fixed periodic cells with one neutral molecule or atom of the gas. The learned potential PET-MAD-S 1.6, with D3, proposed the sites and paths, and chose the optimiser's steps. Any structure here was then relaxed on r²SCAN+rVV10's own forces, with a cutoff of 400 eV and VASP's standard PAW datasets for most non-metals. Those settings also gave the vibrations, and leave multiple bonds such as N₂'s about 1% too long. Energies are single points at those structures, with more accurate datasets and a cutoff of 600 eV, in r²SCAN+rVV10, rev-vdW-DF2, PBE0-D3(BJ) and r²SCAN. The last lacks long-range dispersion, and any of them may prefer another site or path than the first's. Spin is assumed to be absent. Energies have no zero-point or thermal term, unless they say so.", "cells": "The film is modelled by 6 periodic cells, with no surface, which were chosen from 8 for a low energy and a wide gap. First the learned potential PET-MAD-S 1.6 quenched them from the melt at a median of about 60 K/ps, with springs to keep hot anions from pairing. r²SCAN, in an earlier build of our DFT code, then aged each by keeping whichever of over 100 local disturbances lowered it, and r²SCAN+rVV10 relaxed it to zero stress. This case tried 5 of them, with their atoms relaxed again in VASP.", "check_against_measurements": "This case has no verdict of its own. r²SCAN+rVV10's medians, with zero-point energy, were compared with measurements by marks that were set beforehand. For He, Ne, H₂, O₂, Ar and N₂ in plain, melt-quenched amorphous SiO₂ they're 0.07 eV from silica glass's heats of solution on average, and five bind too strongly. That passes the mark of 0.1 eV, but is 64% of their mean size, so it shows little more than that they're small. SiO₂ of ordinary density that was built by bond switching does the same.", "known_errors": "These are in r²SCAN+rVV10, with percentages of the values' mean size. A case's cells scatter by 0.12 eV (33%) on average, as a standard deviation, so a median of five is itself rough. In cells of 22 films, nearly all of light elements, eight k-points, relaxing at the final settings, or single points in a second code (our DFT code) each moved the value by at most 0.006 eV (under 2%) on average, as did eight copies of the cell with one molecule, in the learned potential. A harder search from another seed found a site more than 0.05 eV lower in 1 of 30 cells, by 0.38 eV (57% of that one).", "film_alone": {"atoms_in_a_cell": {"In": 42, "O": 63}, "density_g_per_cm3": 7.03, "median_gap_at_Γ_eV": {"r²SCAN+rVV10": 1.13, "rev-vdW-DF2": 0.66, "PBE0-D3(BJ)": 2.84, "r²SCAN": 1.17}}, "definitions": "A cell's energy of solution is that of moving one molecule or atom from the vacuum to the lowest site found in that cell, and is negative where it binds. The gas has to stay whole, with no new covalent bond, though it may bind to a metal's ion, and H₂O, NH₃, HF and H₂ to any cation. The potential relaxed it from dozens of starts in each cell, and r²SCAN+rVV10 from the lowest few of those. A real film also has rare sites that cells so small lack, which could hold the first of a gas more tightly. The gas's vibrations are harmonic, with the film held. One whose force constant is negative or under 0.05 eV/Å² is listed as soft, and is raised to that wherever it's used. The film's strain energy is that of its atoms as they stand, with the gas taken away, minus the relaxed film's. Two of the film's atoms count as bonded up to 0.33 Å beyond their covalent radii's sum, but not a metal to a metal, Si or Ge, nor two cations that only share an edge. A bond is listed as broken or made only if their distance also changes by more than 0.5 Å.", "cells_with_a_value": 5, "doubts": ["Some of these results are doubtful; see the notes after them."], "free_gas_in_r²SCAN+rVV10": {"bonds_Å": [0.964, 0.965], "wavenumbers_per_cm": [1610, 3790, 3910]}, "median_energy_of_solution_eV": {"r²SCAN+rVV10": -0.16, "rev-vdW-DF2": 0.16, "PBE0-D3(BJ)": -0.26, "r²SCAN": 0.13}, "methods_with_dispersion_agree": {"on_the_sign": false, "spread_eV": 0.42, "as_a_percent_of_r²SCAN+rVV10's": 263}, "r²SCAN+rVV10's_median_with_the_gas's_zero-point_energy_eV": -0.09, "by_cell": {"cell 1": {"energy_above_the_free_gas_eV": {"r²SCAN+rVV10": -0.16, "rev-vdW-DF2": 0.16, "PBE0-D3(BJ)": -0.09, "r²SCAN": 0.13}, "r²SCAN+rVV10": {"zero-point_energy_above_the_free_gas's_eV": 0.07, "gas's_wavenumbers_per_cm": [280, 410, 460, 820, 1100, 1230, 1460, 1860, 2810], "gas's_bonds_Å": [1.009, 1.073], "nearest_contacts_Å": "H···O 1.31, H···O 1.53, O···In 2.16, H···In 2.34, H···In 2.60, H···O 2.60", "gas's_Bader_charge": -0.06, "from_its_centre_to_the_untouched_film's_nearest_atom_Å": 2.03, "film's_largest_move_Å": "O 0.47", "film's_strain_energy_eV": 0.66, "film's_bonds_changed": {"broken": {"In–O": 2}}, "gas's_atoms_from_its_centre_Å": "O 0.01 0.05 -0.03; H -0.94 -0.31 0.33; H 0.81 -0.54 0.11", "film's_atoms_within_4_Å_of_that_centre": "In -0.47 0.73 -2.02; O -2.18 -0.53 0.68; O 1.84 -1.66 0.30; O 1.51 1.29 1.83; O 0.83 2.29 -1.36; In 0.17 -2.57 1.09; O 1.11 -0.52 -2.54; O -1.23 2.24 1.21; In -0.61 0.67 2.71; O 0.40 -1.19 2.73; In 2.30 2.06 0.11; O -1.60 -1.07 -2.46; O -2.11 1.98 -1.43; In 2.81 -1.25 -1.56; In -3.12 1.41 0.52; O -0.26 -3.53 -0.80; In -3.19 -1.41 -1.13; In -0.64 3.60 -0.37; O 3.61 0.51 -0.65; In -0.02 -2.46 -2.85; In 2.56 0.02 3.04"}}, "cell 2": {"energy_above_the_free_gas_eV": {"r²SCAN+rVV10": -0.03, "rev-vdW-DF2": 0.43, "PBE0-D3(BJ)": -0.15, "r²SCAN": 0.23}, "r²SCAN+rVV10": {"zero-point_energy_above_the_free_gas's_eV": 0.04, "gas's_wavenumbers_per_cm": [340, 480, 520, 1100, 1250, 1280, 1350, 1610, 1970], "gas's_bonds_Å": [1.07, 1.1], "nearest_contacts_Å": "H···O 1.30, H···O 1.31, O···In 2.23, O···In 2.24, H···In 2.43, O···O 2.49", "gas's_Bader_charge": -0.04, "from_its_centre_to_the_untouched_film's_nearest_atom_Å": 1.82, "film's_largest_move_Å": "O 0.57", "film's_strain_energy_eV": 1.31, "film's_bonds_changed": "none", "gas's_atoms_from_its_centre_Å": "O 0.07 -0.01 -0.02; H -0.23 -0.19 0.99; H -0.81 0.33 -0.60", "film's_atoms_within_4_Å_of_that_centre": "In 1.68 1.52 0.17; In 1.41 -1.79 -0.23; O -0.31 -0.49 2.25; O -2.01 0.54 -1.07; O 1.67 0.64 -1.81; O 2.51 -0.31 0.98; O 0.06 2.27 1.52; O -0.47 -2.39 -1.25; In -2.37 -1.52 -0.79; In -1.64 1.15 2.64; O -2.89 -0.26 1.71; In 1.73 -0.60 2.90; O 0.61 -3.21 1.23; In -1.15 3.43 0.19; In -1.12 -2.38 2.49; In 0.76 2.00 -3.00; O 0.18 3.41 -1.50; O -2.24 -2.99 0.74; O 2.17 -2.35 -2.12; O -2.72 2.49 1.24"}}, "cell 3": {"energy_above_the_free_gas_eV": {"r²SCAN+rVV10": -0.1, "rev-vdW-DF2": 0.34, "PBE0-D3(BJ)": -0.26, "r²SCAN": 0.15}, "r²SCAN+rVV10": {"zero-point_energy_above_the_free_gas's_eV": 0.09, "gas's_wavenumbers_per_cm": [210, 410, 540, 880, 1100, 1160, 1610, 2010, 2860], "gas's_bonds_Å": [1.007, 1.058], "nearest_contacts_Å": "H···O 1.32, H···O 1.47, O···In 2.12, H···In 2.50, H···O 2.55, O···O 2.58", "gas's_Bader_charge": -0.04, "from_its_centre_to_the_untouched_film's_nearest_atom_Å": 1.0, "film's_largest_move_Å": "In 1.41", "film's_strain_energy_eV": 1.16, "part_of_that_which_stays_once_the_film_is_relaxed_without_the_gas_eV": 0.41, "film's_bonds_changed": {"broken": {"In–O": 3}, "made": {"In–O": 3}}, "gas's_atoms_from_its_centre_Å": "O 0.02 -0.06 0.02; H 0.56 0.55 -0.57; H -0.86 0.46 0.28", "film's_atoms_within_4_Å_of_that_centre": "In -0.16 -2.09 -0.57; O -1.95 1.09 0.68; O 1.40 1.60 -1.17; O 0.47 -2.16 1.46; O 1.24 -1.39 -2.09; O 2.28 0.84 1.61; O -1.47 1.17 -2.30; In 1.42 2.59 0.59; O -2.11 -2.20 0.32; In 1.20 -0.50 2.82; In -0.42 -0.51 -3.31; O -1.54 -2.06 -2.28; In 2.59 0.30 -2.25; In -3.42 -0.51 0.73; In -1.61 2.16 2.40; O -0.47 3.46 1.01; In -2.66 2.37 -0.80; In 0.18 2.66 -2.54; O -0.20 1.11 3.58; In -1.51 -2.66 2.29; O -2.71 -0.71 2.74"}}, "cell 4": {"energy_above_the_free_gas_eV": {"r²SCAN+rVV10": -1.27, "rev-vdW-DF2": -1.03, "PBE0-D3(BJ)": -1.11, "r²SCAN": -0.99}, "r²SCAN+rVV10": {"zero-point_energy_above_the_free_gas's_eV": 0.1, "gas's_wavenumbers_per_cm": [220, 290, 480, 820, 1000, 1080, 1660, 2390, 2960], "gas's_bonds_Å": [1.008, 1.039], "nearest_contacts_Å": "H···O 1.50, H···O 1.63, O···In 2.16, H···In 2.64, H···O 2.68, O···O 2.70", "gas's_Bader_charge": -0.02, "from_its_centre_to_the_untouched_film's_nearest_atom_Å": 2.3, "film's_largest_move_Å": "O 0.35", "film's_strain_energy_eV": 0.52, "film's_bonds_changed": "none", "gas's_atoms_from_its_centre_Å": "O -0.01 -0.03 0.07; H 0.79 0.37 -0.40; H -0.70 0.04 -0.70", "film's_atoms_within_4_Å_of_that_centre": "In -0.74 0.80 1.93; O -1.38 0.29 -2.01; O 1.62 1.28 -1.47; O 0.22 -2.41 -1.28; O -1.52 -1.41 1.82; O 1.07 1.92 1.84; In -0.34 -2.78 0.77; O -2.70 0.66 1.05; In -0.06 1.99 -2.59; In 2.42 2.37 0.17; O -1.22 2.98 -1.20; In -3.23 -1.33 0.35; In -0.54 -1.17 -3.30; O 1.71 -0.60 3.18; O 3.52 0.74 0.91; O 1.70 -3.17 1.01; O -1.53 3.00 1.67; In -2.96 2.49 0.12; In 2.57 0.09 -2.99"}}, "cell 5": {"energy_above_the_free_gas_eV": {"r²SCAN+rVV10": -1.14, "rev-vdW-DF2": -0.8, "PBE0-D3(BJ)": -1.04, "r²SCAN": -0.87}, "r²SCAN+rVV10": {"zero-point_energy_above_the_free_gas's_eV": 0.06, "gas's_wavenumbers_per_cm": [200, 310, 430, 930, 1060, 1190, 1620, 1790, 2740], "gas's_bonds_Å": [1.016, 1.075], "nearest_contacts_Å": "H···O 1.37, H···O 1.61, O···In 2.34, H···In 2.55, H···In 2.60, O···In 2.67", "gas's_Bader_charge": -0.08, "from_its_centre_to_the_untouched_film's_nearest_atom_Å": 2.22, "film's_largest_move_Å": "O 0.22", "film's_strain_energy_eV": 0.46, "film's_bonds_changed": "none", "gas's_atoms_from_its_centre_Å": "O -0.01 0.00 0.07; H 0.08 -0.80 -0.64; H 0.09 0.87 -0.44", "film's_atoms_within_4_Å_of_that_centre": "In -1.53 -1.11 1.46; O 0.39 -1.94 -1.34; O 0.44 2.28 -1.14; In 2.51 0.52 0.80; O 1.18 1.63 1.93; In -0.67 2.38 1.46; O 2.74 -0.35 -1.08; O -2.13 0.89 1.90; O -0.16 -2.67 1.42; O -2.94 -0.92 -0.17; In 1.69 -2.61 0.33; In 1.77 -1.06 -2.74; O 2.65 -1.37 1.69; In -0.36 1.75 -3.03; O -2.36 2.87 -0.13; O 0.42 -0.02 -3.84; O -2.32 0.94 -2.96; In -0.98 -3.53 -1.31; O -1.12 -1.18 3.61"}}}, "notes_on_the_results": {"doubts": ["The gas broke up or bonded to the film in 380 of the learned potential's 628 relaxations to a site. Those runs are left out. Many starts force it into tight places, so that share isn't a likelihood. Such a reaction could hold it more tightly, or carry it through in another form.", "At cell 1's lowest site, the film's relaxation with the gas taken out failed, so that energy may include a settling of the film's own.", "In cell 2, 1 of r²SCAN+rVV10's relaxations to a site didn't converge, so a lower site may have been missed.", "At cell 4's lowest site, the film's relaxation with the gas taken out failed, so that energy may include a settling of the film's own."]}, "run_times": ["r²SCAN+rVV10 relaxation and vibrations of the free gas, in VASP (3 atoms): 507 s on 16 vCPUs (Intel Xeon).", "single points in r²SCAN+rVV10, then rev-vdW-DF2, then r²SCAN, then PBE0-D3(BJ), in VASP, 11 runs (3 to 108 atoms): 158 to 13,419 s each on 16 vCPUs (AMD EPYC, Intel Xeon).", "r²SCAN+rVV10 relaxation of the film alone, in VASP, 7 runs (105 atoms): 476 to 1,229 s each on 16 vCPUs (AMD EPYC, Intel Xeon).", "the search for sites and paths with the learned potential PET-MAD-S 1.6, 5 runs (108 atoms): 404 to 1,122 s each on 16 vCPUs (AMD EPYC, Intel Xeon).", "r²SCAN+rVV10 relaxation of the gas at a site, in VASP, 10 runs (108 atoms): 407 to 4,001 s each on 16 vCPUs (AMD EPYC, Intel Xeon).", "a relaxation of the film alone, in VASP, with no result, 2 runs: 5,427 to 11,016 s each on 16 vCPUs (AMD EPYC).", "single points in r²SCAN+rVV10, in VASP, 5 runs (105 atoms): 886 to 1,573 s each on 16 vCPUs (AMD EPYC, Intel Xeon).", "r²SCAN+rVV10 vibrations of the gas in the held film, in VASP, 5 runs (108 atoms): 2,343 to 4,019 s each on 16 vCPUs (AMD EPYC, Intel Xeon)."]}